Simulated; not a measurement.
{"formula": "Sc3NbMn8", "space_group": "P1", "property": "orbital make-up of the electronic states", "method": {"name": "r²SCAN, with Löwdin's projections of the states", "program": "our DFT code", "known_error": "In our tests on 61 crystals, our DFT code and VASP agreed within 0.05 eV on a centre and 1 point on a share nine times in ten, but another choice of orbitals often changes a share by 10 to 60% of itself, and typically moves a centre by 0.1 eV, or by 0.3 for an early metal's d and 0.7 for a metal's p."}, "notes": ["Our DFT code projects the states on free atoms' orbitals, made orthogonal by Löwdin's method, and our own script averages over energy, so counts and shares are approximate.", "A shell's centre is the mean energy of the middle 80% of its filled states, over all its element's atoms, and its marks are the means around their 10% and 90% points. Its count includes its share of the bonds, so a formally empty shell has one too.", "Energies are from the Fermi level, and states are counted down to −12 eV, or −17 for Sc 3d and Nb 4d. A shell may have gaps between its marks, so its centre is a mean and needn't be a level. Weight in a distant band can pull a mark far out, and the centre too.", "Densities of states are of both spins, and are converged to about 5%, except beside narrow peaks and in dips. Those at the Fermi level are averaged over about 0.1 eV, so beside a steep edge they take in its tail.", "The rest of the states lies in shells that aren't named, such as most elements' outer s, or in no orbital, as between the atoms. Most metals' empty p shells aren't projected on, so their neighbours' counts and shares take in part of that weight.", "The d shell of Sc is wide enough to take in part of the neighbours' states, so its weight in the filled states and at the Fermi level can be too high.", "The remaining notes are on the crystal's structure and ground state.", "r²SCAN can give a metal moments that are too large, or that the real one lacks, and can choose the wrong order.", "r²SCAN's large moments on Mn made several metals' volumes over 5% too large in our tests."], "values": {"filled_shells": {"Sc 3d": {"electrons_per_atom": 1.9, "centre_eV": -1.49, "lower_mark_eV": -3.9, "upper_mark_eV": -0.2}, "Nb 4d": {"electrons_per_atom": 4.5, "centre_eV": -1.57, "lower_mark_eV": -3.9, "upper_mark_eV": -0.4}, "Mn 3d": {"electrons_per_atom": 5.6, "centre_eV": -2.91, "lower_mark_eV": -4.0, "upper_mark_eV": -0.9}}, "states_at_the_fermi_level_per_eV_per_atom": 0.85, "mean_states_per_eV_per_atom_in_ranges_from_the_fermi_level": {"−1.5 to 0 eV": 0.95, "−0.3 to 0 eV": 0.91, "0 to 0.3 eV": 0.8, "0 to 1.5 eV": 1.16}, "shares_at_the_fermi_level_percent": {"Mn 3d": 45, "Sc 3d": 25, "Nb 4d": 10, "the rest": 21}, "states_at_the_fermi_level_per_eV_per_atom_of_its_element": {"Sc 3d": 0.84, "Nb 4d": 1.01, "Mn 3d": 0.57}}, "structure": {"cell": {"a": 5.166, "b": 5.177, "c": 8.929, "alpha": 89.28, "beta": 73.41, "gamma": 60.17}, "sites": [["Sc", "1a", 0, 0, 0], ["Sc", "1a", 0.0256, 0.4927, 0.5111], ["Sc", "1a", 0.7519, 0.1273, 0.3786], ["Nb", "1a", 0.7977, 0.6081, 0.8803], ["Mn", "1a", 0.371, 0.0554, 0.1857], ["Mn", "1a", 0.387, 0.5677, 0.1811], ["Mn", "1a", 0.3901, 0.8088, 0.4421], ["Mn", "1a", 0.3905, 0.3122, 0.9409], ["Mn", "1a", 0.3984, 0.0461, 0.7044], ["Mn", "1a", 0.4036, 0.559, 0.6956], ["Mn", "1a", 0.886, 0.5575, 0.1908], ["Mn", "1a", 0.8933, 0.0659, 0.6935]], "relaxed_in": "r²SCAN", "starting_structure": "a calculated one from the Alexandria database"}, "ground_state": {"method": "r²SCAN", "program": "our DFT code", "energy_above_hull_meV_per_atom": 22, "magnetic_order": "antiferromagnetic"}, "notes_on_the_results": {"notes": ["Within 1.5 eV of the Fermi level the density of states, per eV and atom and averaged over about 0.1 eV, is highest (1.62) at +1.05 eV. Within 1.5 eV of the Fermi level it is lowest (0.68) at the lower end of that range.", "The remaining notes are on the crystal's structure and ground state.", "The crystal's relaxation began in space group R3m with 12 atoms in the primitive cell, and didn't keep that symmetry."]}, "run_times": {"this_property": ["Our DFT code, r²SCAN single point with density of states (24 atoms, 175 k-points, 832-point k-mesh for the density of states, spin-polarised): 11 min on 16 vCPUs (AMD EPYC)."]}}